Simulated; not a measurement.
{"fragment": "CH3C(CH3)CH3", "formula": "C4H9", "face": "tetragonal WSi₂(112)", "about": "Part of a network of reactions for the thermal atomic layer deposition of WSi2 on itself. The slab was cut from the crystal at rev-vdW-DF2's lattice (a = 3.226, c = 7.858 Å), and is 8.4 Å thick, with its lowest 57% of atoms held and Si outermost. In rev-vdW-DF2 it had the lowest surface energy of 19 endings of 9 low-index faces that aren't polar, each in its smallest cell, at chemical potentials midway between those of the film's equilibria with its two neighbouring solids. In rev-vdW-DF2's tests of this slab with Cl, CO and an adatom, a finer k-mesh than the energies' moved an energy of adsorption by up to 0.005 eV (0.3%), a wider cell (where the site was the same) by 0.04 eV (2.4%), and more held layers by 0.09 eV (5.5%), where the percentages are of those energies' mean size. Its outer atoms shift off their symmetric places, in patterns that lie within 0.02 eV a cell of one another. The film is taken to be this form of the crystal, though it may grow in another, or be amorphous.", "method": "Plane-wave PAW DFT. rev-vdW-DF2 made the structures and vibrations, from starts that learned potentials proposed, and r²SCAN+rVV10, optB88-vdW and RPBE are single points on those structures. optB88-vdW is close kin to rev-vdW-DF2, so their agreement shows little, and RPBE has no dispersion, so it binds large fragments too weakly. A star marks what is adsorbed. Each fragment is alone in its cell on a clean face, where a film that grows is crowded and rough. Energies are electronic, with no zero-point energy unless they say so. The slab is W24Si60, with its lowest 48 atoms held, in a cell of 1.24 nm² by 25 Å, with a dipole correction. Its k-mesh is 2×2 shifted for structures and 3×3 for energies, which are extrapolated from a Gaussian smearing of 0.2 eV. Each energy had a search for lower electronic states. rev-vdW-DF2's also tested for a magnet, and the other methods have spin only where it found one. Free molecules and solids were relaxed in rev-vdW-DF2 too, in cells and meshes of their own, and each method has one cutoff for them and the slab. Atoms count as bonded within 1.22 times the sum of their covalent radii plus 0.1 Å, and hollows of different stacking aren't told apart. Wavenumbers are with the slab held still, so by the reduced mass the stretch of a bond to one of its atoms is too low, by up to about half where that atom is much the lighter.", "search": "The learned potential PET-MAD relaxed 112 starts, which were made by docking it at random sites. It then tried 64 changes to the lowest. Another learned potential relaxed 144 more starts. DFT relaxed 2 of the proposed structures.", "known_errors": ["Against 9 binding energies of H, O and small molecules on Ru, Rh and Ir, derived from measurements, the mean absolute error was 0.33 eV (29% of the mean size) in rev-vdW-DF2, 0.49 (43%) in r²SCAN+rVV10, 0.33 (29%) in optB88-vdW and 0.29 (25%) in RPBE. In rev-vdW-DF2, all of them were too strong. RPBE's error is mostly that of NH₃ and two alkanes, which it binds too weakly or not at all. In rev-vdW-DF2, 7 differences between them of over 0.2 eV (0.61 on average) were 25% off, and 100% had the right sign. So rev-vdW-DF2 missed our pass mark (0.2 eV and 25%, with differences under 50% off and 85% right in sign). Trends between faces are barely tested. No measured case had a halogen, a precursor or a large ligand, or was on Mo or a compound.", "A random 75 early fragments were searched again, about three times as hard and from another seed. In rev-vdW-DF2 that found a state over 0.1 eV lower (3% of a mean formation energy) in 6 of them, by at most 0.8 eV. The larger ones among them had had about 50 to 65 starts on PET-MAD, where later ones have 112."], "formation_energy_eV": {"reaction": "4 CH4(g) → CH3C(CH3)CH3* + 3.5 H2(g)", "rev-vdW-DF2": 1.21, "r²SCAN+rVV10": 1.42, "optB88-vdW": 1.15, "RPBE": 2.53, "range": "1.38 eV, 87% of their mean size (0.27 eV without RPBE)", "signs": "agree"}, "in_rev-vdW-DF2": {"bonded": "C to 1 Si", "bonds_to_the_slab_Å": {"C5–Si(s)": [1.95]}, "own_bonds_Å": {"C1–C5": 1.54, "C5–C6": 1.53, "C5–C10": 1.53}, "bader_charge_e": -0.59, "bader_charges_e": {"C1": 0.01, "C5": -0.55, "C6": 0.01, "C10": 0.02}, "work_function_eV": {"clean": 4.63, "with_it": 4.4}, "largest_move_of_a_slab_atom_Å": 0.14, "structure_Å": "C1 0.00 0.00 2.55; H2 0.36 -0.99 2.23; H3 0.70 0.76 2.15; H4 0.05 0.04 3.65; C5 -1.44 0.25 2.09; C6 -1.90 1.64 2.56; H7 -1.26 2.44 2.14; H8 -2.94 1.85 2.28; H9 -1.83 1.70 3.66; C10 -2.37 -0.82 2.66; H11 -3.42 -0.67 2.35; H12 -2.07 -1.83 2.35; H13 -2.34 -0.79 3.76; Si(s) -1.45 0.22 0.14"}, "run_times": ["a search for a fragment's poses with the learned potential PET-MAD (97 atoms): 612 s on 16 vCPUs (AMD EPYC).", "relaxations with a learned potential, and not DFT (97 atoms): 22 s on one shared H100.", "rev-vdW-DF2 relaxation of a slab, 3 runs (84 to 97 atoms): 26 to 551 s each on 16 vCPUs (AMD EPYC, Intel Xeon).", "rev-vdW-DF2 single point on a slab, with a search for lower electronic states, 3 runs (84 to 97 atoms): 16 to 352 s each on 16 vCPUs (AMD EPYC).", "r²SCAN+rVV10 single point on a slab, with a search for lower electronic states, 2 runs (84 to 97 atoms): 82 to 88 s each on 16 vCPUs (AMD EPYC).", "optB88-vdW single point on a slab, with a search for lower electronic states, 2 runs (84 to 97 atoms): 29 to 127 s each on 16 vCPUs (AMD EPYC, Intel Xeon).", "RPBE single point on a slab, with a search for lower electronic states, 2 runs (84 to 97 atoms): 19 to 31 s each on 16 vCPUs (AMD EPYC).", "rev-vdW-DF2 force constants of an adsorbate by finite differences in the DFT code, 3 runs (97 atoms): 377 to 1,260 s each on 16 vCPUs (AMD EPYC, Intel Xeon)."]}